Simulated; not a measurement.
{"formula": "Ag2ZnSiS4", "space_group": "Pc", "property": "self-trapping of a carrier as a small polaron", "of": {"carrier": "electron"}, "method": {"name": "r²SCAN supercell at one k-point, searched from several distortions in PBEsol, with the carrier's self-interaction avoided by taking its energy from an orbital of the distorted, neutral cell and its forces from a run with a twentieth of it, and corrected for the cell's size", "program": "VASP 6.6.1, with our DFT code for the permittivities, and pydefect 0.10.1 for the correction", "known_error": "In 34 cases in oxides and halides, of which only three were free holes, it agreed with measurement on whether a carrier traps itself."}, "notes": ["A starting distortion around a single atom was calculated for Ag and Si, and for no other element.", "Only a few of the crystal's bonds and sites were distorted, so a trap elsewhere isn't ruled out.", "The remaining notes are on the crystal's structure and ground state.", "r²SCAN puts Cu's and Ag's filled d levels too high, so such a compound's gap is typically 0.6 to 1.1 eV too narrow, and can close."], "values": {"trapping_energy_eV": 0.0}, "structure": {"cell": {"a": 6.427, "b": 6.553, "c": 10.163, "beta": 128.8}, "sites": [["Ag", "2a", 0, 0.1536, 0], ["Ag", "2a", 0.234, 0.3205, 0.7475], ["Zn", "2a", 0.7418, 0.3142, 0.242], ["Si", "2a", 0.4979, 0.184, 0.4951], ["S", "2a", 0.1529, 0.1994, 0.4816], ["S", "2a", 0.4096, 0.3156, 0.2733], ["S", "2a", 0.6124, 0.1265, 0.0075], ["S", "2a", 0.8166, 0.3406, 0.7188]], "relaxed_in": "r²SCAN", "starting_structure": "a calculated one from the Materials Project"}, "ground_state": {"method": "r²SCAN", "program": "our DFT code", "energy_above_hull_meV_per_atom": 0, "magnetic_order": "none"}, "notes_on_the_results": {"notes": ["The supercell has 64 atoms, and its images lie 12.1 Å apart. In that cell, at one mean-value k-point, away from Γ, VASP relaxed four starting distortions with PBEsol, in which none bound the electron, and then the likeliest that hadn't stayed localised with r²SCAN. In r²SCAN, at that k-point, the undistorted cell's lowest empty orbital is 50% on S, 28% on Ag, 13% on Si and 9% on Zn, counting only what lies within spheres about the atoms, which would miss much of it if it is s-like.", "No self-trapped electron was found. Held on and around one Si (one with 4 S neighbours), it costs 0.8 eV more than a free one in PBEsol. From the likeliest other starting structure it spread too far to count as localised in both functionals, even when the forces that it exerts on the atoms were artificially increased. So the trapping energy is given as 0. A large polaron, wider than the cell, isn't ruled out."]}, "run_times": {"this_property": ["Our DFT code, r²SCAN single point (16 atoms, 36 k-points): 14 s on 4 vCPUs (AMD EPYC).", "Our DFT code, r²SCAN DFPT Γ-point phonons, permittivity and Born charges with their ground state (16 atoms, 48 k-points, further k-points of its own for the field's response): 1.8 min on 16 vCPUs (AMD EPYC).", "pydefect, finite-size charge corrections: 3 s on 4 vCPUs (AMD EPYC)."]}}